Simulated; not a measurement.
{"formula": "Hf2RhIrGe2", "space_group": "Pmc2_1", "property": "electric field gradients and quadrupole couplings", "method": {"name": "r²SCAN", "program": "dft", "known_error": "These runs use's own PAW data, which differ from the ground state's."}, "notes": ["The gradients are for atoms at rest. Vzz is the tensor's principal value of largest size. A coupling is the size of eQVzz/h, for the isotope's tabulated quadrupole moment Q (Stone, IAEA, INDC(NDS)-0833, 2021). A site's number counts its element's sites in the structure's order.", "Spin–orbit coupling is left out, which can move the gradients at and beside Hf and Ir. In our tests it moved some heavy elements' by next to nothing, and Bi's in Bi₂Se₃ by over half."], "caution": "Some of these results are doubtful; see the notes after them.", "values": {"sites": {"Hf1": {"Vzz_1e21_V_per_m2": -9.42, "asymmetry": 0.09, "isotope": "177Hf", "quadrupole_coupling_size_MHz": 767, "highest_NQR_line_MHz": 164}, "Hf2": {"Vzz_1e21_V_per_m2": -10.8, "asymmetry": 0.24, "isotope": "177Hf", "quadrupole_coupling_size_MHz": 880, "highest_NQR_line_MHz": 187}, "Rh": {"Vzz_1e21_V_per_m2": -3.34, "asymmetry": 0.65}, "Ir": {"Vzz_1e21_V_per_m2": -8.74, "asymmetry": 0.83, "Vzz_axis": "at 55° to its shortest bond (to Ge)", "isotope": "191Ir", "quadrupole_coupling_size_MHz": 172, "highest_NQR_line_MHz": 95.5}, "Ge1": {"Vzz_1e21_V_per_m2": 0.84, "asymmetry": 0.78, "isotope": "73Ge", "quadrupole_coupling_size_MHz": 3.97, "highest_NQR_line_MHz": 0.628}, "Ge2": {"Vzz_1e21_V_per_m2": 1.15, "asymmetry": 0.02, "isotope": "73Ge", "quadrupole_coupling_size_MHz": 5.44, "highest_NQR_line_MHz": 0.906}}}, "structure": {"cell": {"a": 3.996, "b": 7.534, "c": 6.529}, "sites": [["Hf", "2a", 0, 0.0603, 0], ["Hf", "2b", 0.5, 0.4385, 0.0456], ["Rh", "2a", 0, 0.3158, 0.3732], ["Ir", "2b", 0.5, 0.1842, 0.673], ["Ge", "2a", 0, 0.3682, 0.7573], ["Ge", "2b", 0.5, 0.1342, 0.2894]], "relaxed_in": "r²SCAN", "starting_structure": "a guess, made by putting other elements into another crystal's structure, and relaxing or resizing it with learned potentials"}, "ground_state": {"method": "r²SCAN", "program": "dft", "energy_above_hull_meV_per_atom": 0, "magnetic_order": "none"}, "notes_on_the_results": {"notes": ["By Löwdin's projections in the DFT code, Ir's d orbitals hold 8.03 electrons, and dxy + dx²−y² − (dxz + dyz)/2 − dz² is +0.02, with z along the axis of Vzz. These counts move charge from anions to cations, so they compare only between sites with like neighbours, and to about 0.03 electron. A positive imbalance makes Vzz more positive, but uneven p orbitals, which aren't counted, often outweigh it.", "The gradient at Ir is less sure than the known error says.", "At Hf1, Hf2, Rh, Ge1 and Ge2, a coarser mesh of k-points may change the gradient by up to a quarter, or by 0.04 × 10²¹ V/m² where it is small.", "Where the asymmetry is near 1, Vzz's sign and axis say little."]}, "run_times": {"this_property": ["r²SCAN single point with electric field gradients (12 atoms, 924 k-points): 94 s on 4 vCPUs (Intel Xeon).", "r²SCAN single point with electric field gradients on a coarser k-mesh as a check (12 atoms, 450 k-points): 46 s on 4 vCPUs (Intel Xeon).", "r²SCAN single point (12 atoms, 450 k-points): 96 s on 4 vCPUs (AMD EPYC).", "Together these used 16 vCPU-minutes."]}}